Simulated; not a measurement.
{"formula": "C18H4CuF10N2O4", "space_group": "P-1", "property": "Bader charges", "method": {"name": "r²SCAN+rVV10, with Bader's analysis of the density", "program": "our DFT code", "known_error": "In our tests on over 100 crystals, our DFT code's and VASP's mean charges of an element differed by 0.01 e in the median, and by about 0.3 e at most, in perchlorates, where our DFT code's match a calculation with all the electrons."}, "notes": ["Sites are numbered by element in the order of the structure's list, and are given only where an element's atoms differ by 0.05 e or more.", "A Bader charge is not an oxidation state: in a salt it's usually smaller, and in an alloy it also counts how the atoms share the space.", "Our own script averages the atoms' charges, and gives any maximum of the density on a bond between two like atoms of a non-metal or metalloid to those atoms.", "The remaining notes are on the crystal's structure and ground state.", "Without a U, the gap in r²SCAN+rVV10 of a compound with moments on an open d shell can be several times too narrow.", "r²SCAN+rVV10 can choose the wrong magnetic order, or give one to a crystal that really has none."], "structure": {"cell": {"a": 4.65, "b": 12.646, "c": 14.962, "alpha": 91.53, "beta": 93.1, "gamma": 89.68}, "sites": [["Cu", "2i", 0.2388, 0.2509, 0.019], ["C", "2i", 0.1086, 0.5798, 0.0515], ["C", "2i", 0.2046, 0.4772, 0.0634], ["C", "2i", 0.2009, 0.7509, 0.8548], ["C", "2i", 0.2346, 0.2406, 0.8329], ["C", "2i", 0.2191, 0.8699, 0.7205], ["C", "2i", 0.2937, 0.0223, 0.0567], ["C", "2i", 0.3063, 0.7783, 0.7651], ["C", "2i", 0.3324, 0.3681, 0.7114], ["C", "2i", 0.3308, 0.7799, 0.3739], ["C", "2i", 0.3702, 0.2574, 0.355], ["C", "2i", 0.3333, 0.8985, 0.6408], ["C", "2i", 0.3609, 0.2676, 0.7457], ["C", "2i", 0.3632, 0.6787, 0.4072], ["C", "2i", 0.4018, 0.9206, 0.0468], ["C", "2i", 0.456, 0.1645, 0.3959], ["C", "2i", 0.4651, 0.3958, 0.6347], ["C", "2i", 0.4732, 0.8062, 0.2987], ["C", "2i", 0.488, 0.2848, 0.2759], ["O", "2i", 0.0186, 0.1856, 0.8344], ["O", "2i", 0.0502, 0.2155, 0.1283], ["O", "2i", 0.3613, 0.6996, 0.9071], ["O", "2i", 0.3802, 0.28, 0.9009], ["N", "2i", 0.0937, 0.3982, 0.0119], ["N", "2i", 0.3907, 0.1015, 0.0095], ["H", "2i", 0.1302, 0.0403, 0.1036], ["H", "2i", 0.2003, 0.6447, 0.0918], ["H", "2i", 0.3171, 0.8572, 0.0844], ["H", "2i", 0.3715, 0.4575, 0.1133], ["F", "2i", 0.0275, 0.9366, 0.7543], ["F", "2i", 0.172, 0.4409, 0.753], ["F", "2i", 0.1651, 0.85, 0.4148], ["F", "2i", 0.1746, 0.3193, 0.392], ["F", "2i", 0.2311, 0.6536, 0.4803], ["F", "2i", 0.2456, 0.9859, 0.6005], ["F", "2i", 0.3352, 0.1363, 0.4698], ["F", "2i", 0.4297, 0.4915, 0.6011], ["F", "2i", 0.397, 0.3757, 0.2411], ["F", "2i", 0.4429, 0.9035, 0.2672]], "relaxed_in": "r²SCAN+rVV10", "starting_structure": "a measured one from the Crystallography Open Database"}, "values": {"mean_charges_e": {"Cu": 1.2, "C": 0.68, "O": -1.23, "N": -1.29, "H": 0.17, "F": -0.66}, "charges_of_unlike_sites_e": {"C1": 0.57, "C2": 0.55, "C3": 1.76, "C4": 1.79, "C5": 0.6, "C6": 0.54, "C7": 0.07, "C8": 0.58, "C9": 0.66, "C10": 0.66, "C11": 0.68, "C12": 0.06, "C13": 0.64, "C14": 0.53, "C15": 0.65, "C16": 0.66, "C17": 0.64, "C18": 0.63, "O1": -1.24, "O2": -1.21, "O3": -1.26, "O4": -1.2}, "mean_basin_volumes_Å3": {"Cu": 10.5, "C": 8.4, "O": 15.1, "N": 12.3, "H": 4.9, "F": 15.7}}, "ground_state": {"method": "r²SCAN+rVV10", "program": "our DFT code", "energy_above_hull_meV_per_atom": 325, "magnetic_order": "antiferromagnetic"}, "notes_on_the_results": {"notes": ["The basins leave out 4% of the cell, where the density is under 0.001 electrons per bohr³.", "The remaining notes are on the crystal's structure and ground state.", "Its volume ends 9% smaller than in the measured structure from which it began. The calculation leaves out thermal and zero-point expansion."]}, "run_times": {"this_property": ["Our DFT code, r²SCAN+rVV10 single point with Bader charges (78 atoms, 48 k-points, spin-polarised): 10 min on 16 vCPUs (AMD EPYC)."]}}